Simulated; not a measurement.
{"material": "amorphous SiO₂/largely crystalline HfO₂ with an oxide layer of 50% Sn and 50% Zr", "family": "dipole layers between amorphous silica and largely crystalline hafnia", "design": {"dopant": "Zr", "codopant": "Sn", "share": 50}, "added_cations_1e14_per_cm2": {"Sn": 3.63, "Zr": 3.63}, "method": "Learned potentials made this structure. NEP89 quenched the two films, and PET-MAD relaxed them, and then, with every mass set to 25 u, melted the middle of the stack at 5000 K, held it at 3200 K for 4.5 ps, cooled it to 1400 K in 9 ps and then to 100 K, and relaxed it. r²SCAN at 500 eV (PAW, Γ point, dipole correction) then relaxed it for up to 12 steps, towards 0.12 eV/Å. Atoms tagged 0 stayed where the potentials put them, and those tagged 2 moved as one body. The undoped stacks' and crystalline oxides' values were calculated beforehand in the DFT code, with the same PAW files. A threshold shift is the vacuum step of a blank, which is the same stack with a layer of HfO₂, less this stack's.", "check_against_measurements": "This method missed its check: for six elements, differences between mean shifts were 0.32 V off, where 0.25 was allowed and predicting no change gives 0.44. That supports a large change's direction, and not its size. The other quantities are unchecked. No measured shift was compared for Sn. No measured shift was compared for Zr.", "limits": "There is no silicon channel, gate metal or fixed charge, and the layer was put at the interface by hand. The potentials have no explicit long-range electrostatics. PET-MAD's energies favour large dipoles more than r²SCAN's do, so it probably exaggerates differences between layers. The slab's free faces can set its gap. The melt's height is fixed by an assumed volume for each oxide, which the added thickness mostly repeats.", "note": "This is one small glass. Its step scatters from glass to glass by 0.6 to 1.2 V, depending on the layer, so only the mean of many is a prediction. A state's shares are as the DFT code divides it among the atoms, and another division would give other shares.", "zero_of_the_shifts": "The blank only adds HfO₂ to HfO₂, which should shift nothing, yet its vacuum step lies 0.26 ± 0.05 V from that of the stack with no layer, for an unknown cause. So the zero of these shifts is unsure by about that much, and those from the blank were mostly more negative than the measured ones. This layer's mean shift is negative from the blank and positive from the stack with no layer, so the calculation doesn't show which way it moves a threshold.", "threshold_shift_of_all_cells_V": {"mean": -0.092, "standard_error": 0.066, "cells": 121, "mean_from_the_stack_with_no_layer": 0.193}, "r2SCAN": {"vacuum_step_hafnia_less_silica_eV": -1.522, "slab_gap_eV": 3.937, "highest_filled_state_shares": {"O": 0.95, "Si": 0.0, "Hf": 0.05, "Sn": 0.0, "Zr": 0.0}, "lowest_empty_state_shares": {"O": 0.56, "Si": 0.02, "Hf": 0.09, "Sn": 0.29, "Zr": 0.04}, "threshold_shift_V": 0.556, "largest_force_left_eV_per_angstrom": 0.086, "dopants": {"Sn": {"effective_coordination_number": 5.16, "oxygen_bond_angstrom": 2.023, "share_of_its_oxygens_on_Si": 0.29, "share_of_its_oxygens_on_Hf": 0.53}, "Zr": {"effective_coordination_number": 4.55, "oxygen_bond_angstrom": 2.041, "share_of_its_oxygens_on_Si": 0.25, "share_of_its_oxygens_on_Hf": 0.62}}, "Si_O_Si_bridges": 43, "oxygens_on_one_Si": 10, "O_O_bonds": 0}, "HSE06_on_that_structure": {"vacuum_step_hafnia_less_silica_eV": -1.65, "slab_gap_eV": 5.048}, "structure_from_the_learned_potentials": {"cell_angstrom": [10.5, 10.5, 29.0], "elements": "O Si Si Si O O O Si O O O O O O O Si O O Si Si O O Si O O Si O O Si O Si O Si O Si O O O Si O O O O O Si Si O O O Si O O O O Si O O Si O O O O O Si O Si O Si Si Si O O O O Hf O O O Hf Hf O Hf O Hf Hf O O Hf O O O O Hf O O O O Hf Hf O O O Hf O O Hf O O O O Hf O Hf Hf O O Hf Hf Hf O O O O O O O O O Hf O O Hf Hf Hf Hf O O O O Hf O O O O O O O O O Sn O Sn O Sn O O Zr O O O O Zr O Sn O Zr Zr O", "tags": "000101011001010100111011011100010111100000010000100101010111101011000101121212111112222212121112122222221121222112121211212212111121221211222111111111111111111111111111", "positions_angstrom": [[7.743, 0.365, 5.444], [9.655, 6.299, 8.063], [7.18, 1.645, 6.319], [8.864, 6.635, 11.089], [1.966, 5.513, 5.646], [2.717, 4.19, 9.523], [10.245, 7.582, 7.278], [2.269, 8.467, 9.948], [2.36, 0.631, 10.759], [6.762, 8.245, 5.25], [7.498, 1.3, 7.897], [10.022, 0.361, 10.493], [8.402, 5.485, 7.412], [5.052, 0.46, 11.588], [0.429, 5.288, 7.985], [8.1, 2.731, 12.596], [3.124, 0.401, 6.671], [3.268, 7.054, 7.409], [0.326, 8.269, 12.425], [2.992, 5.69, 10.131], [5.192, 5.006, 12.13], [9.973, 4.476, 5.693], [6.632, 5.493, 12.571], [7.305, 6.472, 11.46], [5.882, 6.712, 7.237], [0.114, 5.454, 13.076], [9.347, 7.974, 11.85], [7.486, 10.135, 9.932], [1.796, 0.036, 7.541], [5.55, 1.588, 6.12], [4.544, 6.226, 7.995], [1.178, 8.754, 11.138], [3.195, 3.532, 8.087], [9.155, 6.736, 9.518], [0.647, 2.659, 12.632], [9.606, 2.655, 13.11], [1.18, 4.18, 13.078], [1.057, 1.199, 8.435], [6.973, 10.341, 8.446], [4.412, 6.795, 5.11], [4.245, 4.676, 7.613], [9.366, 8.758, 5.259], [4.045, 2.17, 8.196], [6.608, 6.07, 14.089], [7.913, 9.271, 5.839], [8.308, 4.665, 6.015], [7.144, 5.593, 5.212], [2.264, 9.379, 8.586], [1.364, 1.552, 13.487], [2.872, 6.86, 5.831], [5.365, 10.351, 8.088], [4.465, 6.236, 9.605], [7.734, 9.245, 7.488], [3.66, 8.895, 10.694], [6.051, 6.814, 5.625], [0.746, 2.541, 11.002], [7.751, 3.126, 5.989], [8.46, 0.391, 10.99], [7.994, 10.26, 12.409], [0.24, 9.372, 13.595], [0.872, 6.888, 13.136], [1.903, 3.441, 7.075], [9.786, 5.416, 11.683], [0.908, 4.65, 6.552], [2.015, 6.904, 9.632], [3.572, 10.304, 11.523], [0.64, 10.018, 6.57], [0.274, 8.526, 6.078], [4.538, 0.976, 7.238], [0.933, 1.164, 10.126], [1.712, 7.989, 5.441], [7.968, 1.958, 11.18], [3.575, 0.666, 19.838], [2.199, 5.821, 22.068], [10.286, 2.11, 19.772], [10.172, 2.326, 21.862], [6.121, 0.701, 20.204], [2.2, 9.321, 22.071], [4.679, 2.412, 19.711], [4.436, 6.034, 19.682], [7.599, 4.21, 12.553], [10.216, 5.94, 19.727], [4.186, 9.977, 17.762], [3.666, 9.32, 23.468], [6.33, 0.577, 22.367], [7.445, 2.328, 22.069], [4.917, 5.826, 21.884], [6.33, 7.575, 22.367], [7.809, 1.002, 16.649], [4.96, 0.574, 23.841], [2.966, 5.958, 18.009], [7.776, 4.077, 23.885], [7.451, 0.75, 18.577], [5.889, 5.808, 18.171], [0.682, 4.08, 20.151], [7.442, 9.327, 22.072], [3.516, 2.424, 17.827], [3.665, 2.32, 23.469], [8.922, 2.325, 23.449], [10.215, 7.576, 23.816], [7.774, 0.578, 23.884], [10.171, 5.824, 21.862], [3.664, 5.82, 23.466], [4.917, 9.326, 21.885], [0.909, 7.475, 20.254], [2.026, 4.071, 18.185], [2.517, 7.57, 23.885], [9.184, 0.249, 19.368], [2.518, 4.07, 23.884], [4.961, 7.572, 23.842], [1.086, 0.57, 22.35], [5.923, 9.292, 14.425], [2.655, 6.802, 16.165], [1.086, 4.07, 22.347], [0.969, 0.55, 20.315], [2.517, 0.57, 23.89], [7.373, 7.444, 18.555], [8.922, 5.824, 23.449], [5.868, 5.922, 15.887], [3.48, 4.13, 19.736], [10.216, 4.072, 23.817], [8.271, 5.638, 19.403], [10.213, 0.575, 23.817], [4.961, 4.074, 23.843], [6.142, 7.518, 20.208], [4.918, 2.327, 21.886], [6.026, 4.017, 20.239], [2.559, 0.817, 15.908], [0.113, 9.274, 19.618], [3.761, 5.908, 14.749], [2.2, 2.319, 22.071], [4.843, 9.416, 19.682], [1.085, 7.571, 22.347], [8.921, 9.325, 23.449], [7.224, 4.124, 18.602], [7.444, 5.826, 22.07], [9.303, 7.842, 18.879], [7.758, 6.843, 16.613], [7.776, 7.575, 23.884], [6.33, 4.076, 22.368], [10.171, 9.325, 21.862], [0.683, 6.896, 16.066], [1.247, 9.588, 18.069], [1.02, 2.179, 18.214], [5.157, 1.19, 15.437], [9.678, 5.267, 14.379], [7.178, 2.029, 13.791], [7.8, 4.174, 16.59], [6.65, 9.336, 18.407], [2.451, 0.632, 18.073], [2.676, 8.75, 15.398], [3.538, 4.751, 13.144], [3.327, 10.049, 13.126], [1.77, 10.319, 14.313], [0.098, 5.088, 17.903], [4.772, 7.558, 16.412], [4.511, 9.545, 15.812], [5.27, 3.942, 15.921], [2.711, 5.702, 11.691], [3.716, 2.921, 13.732], [6.108, 2.386, 18.131], [9.557, 5.839, 16.24], [3.679, 7.835, 19.753], [3.607, 2.67, 15.694], [8.487, 2.676, 19.153], [6.231, 0.221, 13.181], [6.811, 2.444, 15.823], [2.24, 4.085, 16.201]]}, "structure_after_r2SCAN": {"cell_angstrom": [10.5, 10.5, 29.0], "elements": "O Si Si Si O O O Si O O O O O O O Si O O Si Si O O Si O O Si O O Si O Si O Si O Si O O O Si O O O O O Si Si O O O Si O O O O Si O O Si O O O O O Si O Si O Si Si Si O O O O Hf O O O Hf Hf O Hf O Hf Hf O O Hf O O O O Hf O O O O Hf Hf O O O Hf O O Hf O O O O Hf O Hf Hf O O Hf Hf Hf O O O O O O O O O Hf O O Hf Hf Hf Hf O O O O Hf O O O O O O O O O Sn O Sn O Sn O O Zr O O O O Zr O Sn O Zr Zr O", "tags": "000101011001010100111011011100010111100000010000100101010111101011000101121212111112222212121112122222221121222112121211212212111121221211222111111111111111111111111111", "positions_angstrom": [[7.743, 0.365, 5.444], [9.655, 6.299, 8.063], [7.18, 1.645, 6.319], [8.833, 6.675, 11.042], [1.966, 5.513, 5.646], [2.719, 4.193, 9.524], [10.245, 7.582, 7.278], [2.264, 8.465, 9.94], [2.356, 0.635, 10.745], [6.762, 8.245, 5.25], [7.498, 1.3, 7.897], [10.031, 0.341, 10.487], [8.402, 5.485, 7.412], [5.063, 0.492, 11.504], [0.429, 5.288, 7.985], [8.097, 2.747, 12.481], [3.124, 0.401, 6.671], [3.268, 7.054, 7.409], [0.294, 8.285, 12.383], [2.985, 5.704, 10.113], [5.201, 4.902, 12.011], [9.973, 4.476, 5.693], [6.62, 5.468, 12.44], [7.267, 6.51, 11.373], [5.882, 6.712, 7.237], [0.109, 5.473, 12.994], [9.308, 8.003, 11.825], [7.494, 10.106, 9.923], [1.796, 0.036, 7.541], [5.55, 1.588, 6.12], [4.544, 6.226, 7.995], [1.159, 8.756, 11.109], [3.195, 3.532, 8.087], [9.142, 6.796, 9.484], [0.629, 2.671, 12.595], [9.585, 2.654, 13.051], [1.164, 4.196, 13.004], [1.057, 1.199, 8.435], [6.973, 10.341, 8.446], [4.412, 6.795, 5.11], [4.245, 4.676, 7.613], [9.366, 8.758, 5.259], [4.045, 2.17, 8.196], [6.584, 6.019, 13.962], [7.913, 9.271, 5.839], [8.308, 4.665, 6.015], [7.144, 5.593, 5.212], [2.264, 9.379, 8.586], [1.339, 1.579, 13.48], [2.872, 6.86, 5.831], [5.365, 10.351, 8.088], [4.461, 6.25, 9.601], [7.734, 9.245, 7.488], [3.649, 8.892, 10.695], [6.051, 6.814, 5.625], [0.741, 2.539, 10.971], [7.751, 3.126, 5.989], [8.465, 0.387, 10.96], [7.988, 10.314, 12.398], [0.208, 9.413, 13.526], [0.85, 6.913, 13.098], [1.903, 3.441, 7.075], [9.792, 5.469, 11.599], [0.908, 4.65, 6.552], [2.002, 6.908, 9.611], [3.589, 10.325, 11.478], [0.64, 10.018, 6.57], [0.274, 8.526, 6.078], [4.538, 0.976, 7.238], [0.926, 1.158, 10.113], [1.712, 7.989, 5.441], [7.994, 1.963, 11.071], [3.592, 0.627, 19.713], [2.204, 5.789, 21.907], [10.291, 2.076, 19.615], [10.177, 2.294, 21.7], [6.141, 0.677, 20.045], [2.205, 9.29, 21.91], [4.696, 2.375, 19.557], [4.448, 5.994, 19.526], [7.644, 4.236, 12.362], [10.221, 5.909, 19.575], [4.207, 9.96, 17.625], [3.67, 9.288, 23.307], [6.335, 0.545, 22.205], [7.45, 2.297, 21.908], [4.922, 5.795, 21.723], [6.335, 7.543, 22.205], [7.845, 0.982, 16.494], [4.965, 0.542, 23.68], [2.963, 5.926, 17.865], [7.78, 4.045, 23.724], [7.472, 0.723, 18.415], [5.892, 5.768, 18.017], [0.693, 4.045, 20.0], [7.447, 9.295, 21.91], [3.541, 2.389, 17.7], [3.67, 2.288, 23.307], [8.927, 2.294, 23.288], [10.219, 7.544, 23.654], [7.779, 0.546, 23.723], [10.176, 5.793, 21.7], [3.669, 5.789, 23.305], [4.922, 9.294, 21.724], [0.916, 7.444, 20.093], [2.033, 4.04, 18.042], [2.522, 7.538, 23.723], [9.208, 0.219, 19.189], [2.522, 4.039, 23.723], [4.966, 7.54, 23.68], [1.09, 0.539, 22.188], [5.927, 9.273, 14.327], [2.637, 6.81, 16.047], [1.09, 4.038, 22.185], [0.979, 0.514, 20.152], [2.522, 0.538, 23.728], [7.384, 7.418, 18.393], [8.927, 5.792, 23.287], [5.826, 5.915, 15.752], [3.492, 4.091, 19.589], [10.22, 4.04, 23.656], [8.28, 5.612, 19.256], [10.218, 0.543, 23.656], [4.966, 4.042, 23.681], [6.156, 7.484, 20.049], [4.923, 2.295, 21.724], [6.033, 3.99, 20.084], [2.607, 0.776, 15.807], [0.125, 9.236, 19.45], [3.766, 5.88, 14.664], [2.205, 2.287, 21.909], [4.871, 9.377, 19.525], [1.09, 7.54, 22.185], [8.926, 9.293, 23.288], [7.239, 4.098, 18.462], [7.449, 5.794, 21.908], [9.314, 7.801, 18.713], [7.735, 6.821, 16.462], [7.78, 7.543, 23.722], [6.335, 4.044, 22.206], [10.175, 9.293, 21.7], [0.665, 6.87, 15.98], [1.264, 9.556, 17.909], [1.037, 2.138, 18.067], [5.19, 1.174, 15.28], [9.647, 5.258, 14.273], [7.137, 2.095, 13.662], [7.839, 4.14, 16.472], [6.676, 9.31, 18.26], [2.468, 0.601, 17.954], [2.651, 8.721, 15.259], [3.564, 4.721, 13.058], [3.36, 10.114, 13.094], [1.755, 10.321, 14.233], [0.109, 5.035, 17.767], [4.753, 7.557, 16.299], [4.492, 9.531, 15.664], [5.278, 3.92, 15.798], [2.724, 5.753, 11.678], [3.712, 2.885, 13.607], [6.127, 2.362, 17.966], [9.537, 5.816, 16.13], [3.702, 7.8, 19.592], [3.631, 2.638, 15.568], [8.492, 2.638, 19.002], [6.199, 0.254, 13.132], [6.842, 2.442, 15.709], [2.232, 4.012, 16.062]]}, "run_times": ["melt and quench of 2 cells with the learned potential PET-MAD, 64 runs (168 atoms): 2,034 to 7,077 s each on 4 vCPUs (AMD EPYC, Intel Xeon).", "r²SCAN relaxation, 127 runs (168 atoms): 129 to 1,223 s each on 16 vCPUs (AMD EPYC, Intel Xeon).", "HSE06 single point, 4 runs (168 atoms): 592 to 696 s each on 16 vCPUs (AMD EPYC, Intel Xeon)."]}